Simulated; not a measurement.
{"formula": "EuBiW2O9", "space_group": "Pnma", "property": "relaxed structure and ground state", "method": {"name": "r²SCANh", "program": "dft", "in_general": "The crystal is relaxed with density functional theory in a plane-wave PAW code, using r²SCANh, a hybrid of r²SCAN with a tenth of exact exchange, with spin. DFT starts from a learned potential's guess (PET-MAD or PET-OMat) where that lies near the starting structure, and from the starting structure too where the guess goes far. A few collinear magnetic orders are tried wherever a moment survives, and the relaxation keeps the starting symmetry unless such an order lowers it. All this is at 0 K, for perfectly ordered crystals, without zero-point energy, spin–orbit coupling, a Hubbard U or long-range dispersion forces. Here r²SCAN relaxes each crystal first and searches its magnetic orders. r²SCANh then relaxes it again on a coarser k-mesh, and its energy is corrected to the usual mesh by the change that r²SCAN shows between the two. That leaves an error of about 2 meV per atom in an insulator, and up to 20 in a metal. Where both functionals give a crystal no moments and a gap of over 0.15 eV, and r²SCAN shows that the coarser mesh displaces its structure, that is corrected in the same way.", "caveats": ["Spin–orbit coupling, which is left out, may narrow this gap. In our tests on 266 insulators with bismuth, pooled over methods from PBE and r²SCAN to hybrids and G₀W₀, it took 0.45 eV off the gap in the median, and up to 1.7."]}, "notes": ["Eu's 4f electrons are in the valence. Functionals often place such levels poorly, and we haven't tested r²SCANh on them."], "caution": "Some of these results are doubtful; see the notes after them.", "values": {"volume_Å3_per_atom": 14.0, "density_g_per_cm3": 7.96, "formation_energy_eV_per_atom": -2.35, "band_gap_eV": 1.77, "least_direct_gap_eV": 1.77, "magnetic_order": "ferromagnetic", "net_spin_moment_μB_per_formula_unit": 6.0, "largest_atomic_spin_moment_μB": 5.91}, "structure": {"cell": {"a": 32.281, "b": 5.648, "c": 3.992}, "sites": [["Eu", "4c", 0.1671, 0.25, 0.2325], ["Bi", "4c", 0.0275, 0.25, 0.8056], ["W", "4c", 0.2942, 0.25, 0.2967], ["W", "4c", 0.4218, 0.25, 0.7948], ["O", "4c", 0.2403, 0.25, 0.2237], ["O", "4c", 0.298, 0.25, 0.7407], ["O", "4c", 0.4277, 0.25, 0.2388], ["O", "8d", 0.0283, 0.5231, 0.2321], ["O", "8d", 0.1116, 0.504, 0.2324], ["O", "8d", 0.1785, 0.0241, 0.7283]], "relaxed_in": "r²SCANh", "starting_structure": "a measured one from the Crystallography Open Database", "before_relaxation": {"space_group": "Pnma", "cell": {"a": 32.295, "b": 5.652, "c": 3.985}, "sites": [["Eu", "4c", 0.1667, 0.25, 0.2364], ["Bi", "4c", 0.0276, 0.25, 0.794], ["W", "4c", 0.294, 0.25, 0.3002], ["W", "4c", 0.422, 0.25, 0.7976], ["O", "4c", 0.2414, 0.25, 0.226], ["O", "4c", 0.2984, 0.25, 0.742], ["O", "4c", 0.4269, 0.25, 0.243], ["O", "8d", 0.0281, 0.5237, 0.2357], ["O", "8d", 0.1114, 0.5047, 0.2329], ["O", "8d", 0.1788, 0.0254, 0.7294]]}}, "measured": ["The calculation began from the structure of COD 7016236 (Li et al., Dalton Transactions, 2011, doi:10.1039/c1dt10460h)."], "notes_on_the_results": {"notes": ["Relaxed EuBiW₂O₉: space group Pnma, 52 atoms in the primitive cell, 14.00 Å³ per atom, 7.96 g/cm³", "Neighbours: Eu has 7 O at 2.29 to 2.41 Å [2 more O at 3.04 Å]. Bi has 6 O (2 at 2.21, 2 at 2.30 and 2 at 2.76 Å) [2 more O at 3.18 Å]. W1 has 5 O (4 at 1.76 to 1.80 and 1 at 2.22 Å) [WO₅ trigonal bipyramid]. W2 has 6 O (3 at 1.78, 2 at 2.07 and 1 at 2.23 Å) [WO₆ octahedron, uneven bonds, angles 76 to 103°]. O1 and O5 have 1 W at 1.76 to 1.78 Å and 1 Eu at 2.29 to 2.37 Å. O2 and O3 have 2 W (1 at 1.78 and 1 at 2.22 to 2.23 Å) (169 to 173° apart). O4 has 1 W at 2.07 Å and 3 Bi (1 at 2.21, 1 at 2.30 and 1 at 2.76 Å). O6 has 1 W at 1.80 Å and 2 Eu at 2.38 and 2.41 Å. The shortest Bi–W distance is 3.43 Å, Eu–W 3.54 Å, Bi–Bi 3.68 Å, Eu–Eu 3.99 Å and W–W 3.99 Å.", "DFT ends in this structure both from the starting structure and from a learned potential's guess. Those two relaxations were in r²SCAN, from whose result r²SCANh went on.", "Formation energy: −2.350 eV per atom, from distorted bcc Eu (space group Cmme, antiferromagnetic in the lowest state that our search found in r²SCANh), rhombohedral Bi (space group R-3m), bcc W (space group Im-3m) and O₂ molecules.", "A moment of about 6 μB marks Eu as trivalent, or nearly so. The real trivalent ion has no moment in its ground state, since its orbital moment, which is left out here, cancels its spin. Functionals also tend to put its one empty majority-spin 4f level too low, which can make a gap far too narrow.", "Magnetism: undecided, since r²SCANh can't rank its best parallel and opposed orders. The results here are for the one that is ferromagnetic, with a net moment of 6.00 μB per formula unit (μ₀M = 0.384 T). The moments within atomic spheres, whose radii are about 0.4 of each atom's shortest bond and so grow with it, are Eu 5.91 μB. r²SCAN searched the magnetic orders from five collinear starts, and its best with opposed spins was then relaxed in r²SCANh too. In r²SCANh that lies within 0.1 meV per Eu of parallel spins, which is too little to rank them.", "r²SCAN had relaxed the crystal to 14.09 Å³ per atom.", "Band gap (r²SCANh): 1.77 eV, direct, at a point near k = (0.17, 0.3, 0). Both edges belong to the majority spin. The valence bands are as high at a point near k = (0.05, 0.35, 0.5), to within 0.01 eV. The conduction bands are as low at a point near k = (0, 0.28, 0.06), to within 0.01 eV. Spin–orbit coupling, which is left out, may narrow this gap. In our tests on 266 insulators with bismuth, pooled over methods from PBE and r²SCAN to hybrids and G₀W₀, it took 0.45 eV off the gap in the median, and up to 1.7. On this structure r²SCAN's gap is 0.38 eV, and its least direct gap within one spin is 0.43 eV. Here k is in the reciprocal axes of the conventional cell."], "on_the_method": {"caveats": ["A moment of about 6 μB marks Eu as trivalent, or nearly so. The real trivalent ion has no moment in its ground state, since its orbital moment, which is left out here, cancels its spin. Functionals also tend to put its one empty majority-spin 4f level too low, which can make a gap far too narrow."]}}, "run_times": {"this_calculation": ["The learned potential PET-OMat, first guess at the structure, which DFT may not use (52 atoms): 15 s on 4 vCPUs (AMD EPYC).", "r²SCAN single point, 14 runs (52 atoms, spin-polarised): from 41 s (35 k-points, light settings) to 3.0 min (128 k-points) on 16 vCPUs, summing to 24 min.", "r²SCAN single point, 2 runs (52 atoms, 8 k-points, spin-polarised): 37 to 46 s each on 4 vCPUs (AMD EPYC).", "r²SCAN relaxation, 2 runs (52 atoms, spin-polarised): 1.7 min (20 k-points, 8 steps) and 2.2 min (60 k-points, 11 steps) on 16 vCPUs.", "r²SCANh single point, 3 runs (52 atoms, spin-polarised): from 78 s to 3.0 min (both of those: 8 k-points) on 32 vCPUs, summing to 5.6 min.", "PBEsol+U single point, 4 runs (52 atoms, 12 k-points, spin-polarised): 58 s to 2.2 min each on 4 vCPUs, summing to 5.6 min.", "PBEsol+U search for the lowest filling of the orbitals, 2 runs (52 atoms, 12 k-points, spin-polarised, light settings): 5.3 to 11 min each on 16 vCPUs (Intel Xeon).", "r²SCANh single point, 2 runs (52 atoms, 8 k-points, spin-polarised): 8.2 to 11 min each on 32 vCPUs (AMD EPYC).", "r²SCANh relaxation, 2 runs (52 atoms, 8 k-points, spin-polarised, 7 steps): 3.7 to 4.8 min each on 32 vCPUs (AMD EPYC).", "r²SCAN single point with band energies, 2 runs (52 atoms, 60 k-points, spin-polarised): 67 s (bands at 24 k-points) and 1.7 min (bands at 71 k-points) on 16 vCPUs (AMD EPYC).", "r²SCANh single point with band energies (52 atoms, 15 k-points, bands at 3 k-points, spin-polarised): 3.0 min on 32 vCPUs (AMD EPYC).", "Together these used 32 vCPU-hours."]}}